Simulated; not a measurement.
{"formula": "MnFe(PO4)2", "space_group": "Pmn2_1", "property": "band gap", "method": {"name": "HSE06, without phonons or spin–orbit coupling", "program": "dft", "known_error": "In our tests on 44 magnetic insulators of 3d metals, HSE06 missed the measured gap, mostly an edge of absorption, by 0.7 eV on average, and was usually too wide."}, "notes": ["Excitations within a partly filled d shell can absorb light far below this gap.", "Coordinates of k are in the reciprocal axes of the conventional cell.", "The remaining notes are on the crystal's structure and ground state.", "r²SCAN+U can choose the wrong magnetic order, or give one to a crystal that really has none."], "structure": {"cell": {"a": 5.898, "b": 9.765, "c": 4.81}, "sites": [["Mn", "2a", 0, 0.0354, 0], ["Fe", "2a", 0, 0.5249, 0.377], ["P", "2a", 0, 0.3446, 0.8255], ["P", "2a", 0, 0.8487, 0.5205], ["O", "2a", 0, 0.1914, 0.7655], ["O", "2a", 0, 0.3688, 0.136], ["O", "2a", 0, 0.6951, 0.5708], ["O", "2a", 0, 0.8735, 0.2061], ["O", "4b", 0.2021, 0.4189, 0.6777], ["O", "4b", 0.2035, 0.9185, 0.6665]], "relaxed_in": "r²SCAN+U (U = 1.7 eV on Mn and 2.5 eV on Fe)", "starting_structure": "a calculated one from the Alexandria database"}, "values": {"band_gap_eV": 3.05, "gap_type": "direct", "valence_top_at": "zone-boundary point k = (0, 0.5, 0.5)", "conduction_bottom_at": "zone-boundary point k = (0, 0.5, 0.5)", "least_direct_gap_eV": 3.05, "sizes_of_the_largest_moments_within_atomic_spheres_μB": {"Fe": 4.0, "Mn": 3.29}}, "ground_state": {"method": "r²SCAN+U", "program": "dft", "energy_above_hull_meV_per_atom": 11, "band_gap_eV": 1.6, "magnetic_order": "antiferromagnetic"}, "run_times": {"this_property": ["HSE06 single point with band energies (24 atoms, 32 k-points, bands at 1 k-point, spin-polarised): 80 s on 16 vCPUs (AMD EPYC)."]}}